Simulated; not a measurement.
{"subject": "A step of wet etching: the Ge–H bond of GeH(GeH₃)₂–H, attacked in water by water, with 4 further water molecules", "context": "The cluster is a free molecule that stands for one site of germanium, with no lattice to hold it. The etchant is met in rinses and every aqueous bath. Clusters and etchants are crossed systematically, so this needn't be a workable etch, and one step's rate isn't a film's etch rate.", "cluster_smiles": "[GeH3][GeH:1]([GeH3])[H:2]", "etchant_smiles": "[OH2:3]", "numbered_atoms": "1 is the centre, 2 leaves it, and 3 or an atom like it attacks. Protons on N, O, S and halogens are free to move, so the names are of the starting forms.", "total_charge": 0, "method": {"search": "A learned potential (OrbMol-v2), with a correction for the solvent that we fitted to DFT, searched at random for the complexes, intermediates and saddles, with protons passing directly or by way of the other molecules. It kept only paths on which the named etchant breaks the named bond, though a water may bind the centre too, and which leave the cluster's other bonds whole. So an attack by another of the molecules, on another bond or on a capping group may be faster. Most of that search ran on a quicker network that we taught to copy the potential, which then refined the lowest. All structures are closed shells, so no path by way of radicals, or of the solid's own electrons and holes, was searched.", "structures_and_vibrations": "B3LYP-D4 in PySCF, in a C-PCM continuum of water with SMD's radii (but at least 2 Å for metals), then converged the lowest candidates, followed each saddle downhill to both its ends by relaxations in short steps, and gave the vibrations, by differences of its forces. Its basis is def2-SVP on H to F, and def2-TZVP on heavier atoms without the main groups' f functions, with diffuse functions on N, chalcogens and halogens. Every structure, vibration and energy here is from DFT or beyond. ", "energies": "Final energies are single points by PySCF, in the def2-TZVPD basis with density fitting, in SMD's continuum of water at 25 °C, with SMD18's radii for Br and I and at least 2 Å for each metal. Elements past Kr have def2's scalar-relativistic core potentials, and there is no other relativity, no spin–orbit coupling and no counterpoise correction. The second continuum is C-PCM, with 1.2 times the van der Waals radii (1.32 Å for H, and at least 2.4 Å for metals) and no surface tensions. The values in a vacuum are on the same structures. There most ions with two or more negative charges don't bind their last electrons, which only the basis holds in. CCSD(T) is a composite estimate of its basis limit in a vacuum, with ωB97M-V's solvation energy added: Hartree–Fock in quadruple zeta, MP2's correlation extrapolated from triple and quadruple zeta (both by PySCF), and Psi4's DLPNO-CCSD(T) less its local MP2 in triple zeta, with its normal cut-offs, but for a tight one on pairs and looser ones on triples. The bases are jun-cc-pV(n+d)Z for H, B to F and Al to Cl, cc-pwCVnZ for the d block, and aug-cc-pwCVnZ less its highest diffuse shell for the heavier p block, with core potentials from Cu on. The d block's outer cores and the heavier p block's d shells are correlated, and other cores are frozen. On 14 small reactions of ours, the local approximation was 0.014 eV (0.6% of their mean size) from canonical CCSD(T) on average, and at most 0.04 eV (3%), and bound every complex a little too weakly.", "charges_and_bond_orders": "Charges, Wiberg's bond orders (both in intrinsic atomic orbitals) and frontier levels are ωB97M-V's in SMD. Atoms are numbered by their lines in that point's own structure, and angles are in degrees.", "free_energies": "A free energy adds to each method's energy the zero-point and thermal terms of a rigid rotor and harmonic oscillator, with Grimme's free-rotor entropy for soft modes, at 1 mol/L. Each state is the lowest arrangement that was found for it, with no symmetry number or entropy of conformers, so values are for one bond. Changes of conformer and of hydrogen bonds, the moves of protons away from an intermediate's centre or within the reactants' and products' complexes, and a metal's uptake of water are all taken to be fast.", "barriers_and_rates": "The barrier is the largest rise in free energy along the path, from the separate reactants, their complex, or any intermediate that is reached before that rise's top. B3LYP-D4, with estimated thermal terms, judges which minima off the path are so reached. But where such a minimum seemed deep enough to raise the barrier, and its way in lay within about 30 kJ/mol of that top, ωB97M-V at 25 °C settles it for all methods. Every method's barrier is along the path that is lowest by ωB97M-V, which needn't be its own lowest. Rates are Eyring's, with no tunnelling or recrossing. The continuum is that of pure water at 25 °C at every temperature, which is a rough stand-in for a hot or concentrated bath, and its own entropy is counted in the energy. Bringing molecules together costs a gas's entropy here, so a barrier from the separate reactants probably grows too fast with temperature, by roughly 15 kJ/mol in 100 K, and these rates give no reliable activation energy."}, "known_errors": "These calculations missed their check against measurements, in every method. On 31 measured rates of molecules in water, ωB97M-V's barriers are 13 kJ/mol (17%) off on average, which is over a hundredfold in rate. It orders 49 of 53 clearly different pairs of molecules' rates rightly, but its differences are about as far off as the measured ones are large. Against 19 etch rates of Si, Ge and their compounds, each taken as one site's barrier, it's 27 kJ/mol (30%) off, and orders only 16 of 21 clear pairs rightly, so it doesn't predict selectivities. Its 22 activation energies are 30 kJ/mol (51%) too low on average. No molecule tested an oxidation, fluoride's attack on Si, or any bond of Si or Ge but Si–O, and nothing tested HfO₂, ZrO₂, a low-k film or any III–V compound but AlN. For bonds of Ge, ωB97M-V rightly makes SiGe slower than Si in TMAH, but with a barrier 40 kJ/mol (46%) too high. That of Ge in H₂O₂ is 57 (83%) too high, which wrongly makes it slower than Si there, though it really etches far faster. In our own tests, three new searches in place of the one, with an earlier and less thorough way of following them up, moved 102 barriers by 4 kJ/mol (6%) on average, 13 of them by over 10, and by at most 26. Converging and vibrating the structures again in a triple-zeta basis on every atom moved 21 smaller cases' barriers by 1.2 kJ/mol (1.4%) on average, and by at most 4. The forces leave out the grid's response. Adding it, on a finer grid, moved 34 structures' free energies by 0.3 kJ/mol on average (0.4% of a typical barrier), and by at most 3.", "separate_reactants": {"about": "The zero of every level is the cluster alone at 1 mol/L, and the etchant together with its waters at 11.1 mol/L, which is pure water's 55.3 shared among such clusters, each in the continuum.", "cluster": {"centre": "Ge2", "centre's_charge": 0.15, "centre's_neighbours": [{"atoms": "Ge2–H7", "group": "H, which leaves", "length_ang": 1.546, "bond_order": 0.97, "charge": -0.08}, {"atoms": "Ge2–Ge1", "group": "GeH₃", "length_ang": 2.437, "bond_order": 0.99, "charge": 0.28, "angle_from_the_leaving_atom": 110}, {"atoms": "Ge2–Ge3", "group": "GeH₃", "length_ang": 2.437, "bond_order": 0.99, "charge": 0.28, "angle_from_the_leaving_atom": 110}, {"atoms": "Ge2–H8", "group": "H", "length_ang": 1.546, "bond_order": 0.97, "charge": -0.08, "angle_from_the_leaving_atom": 107}], "highest_filled_eV": -9.348, "lowest_empty_eV": 1.337}, "etchant_with_its_waters": {"molecules": "5 H₂O", "highest_filled_eV": -11.423, "imaginary_modes_counted_as_real_per_cm": ["6i"]}}, "mechanism": "direct: no adduct of the new group was found to lie on the path", "lowest_path_found": [{"point": "the reactants' complex", "molecules": "Ge₃H₈ + 5 H₂O", "free_energy_at_25_C_kJ_per_mol": {"ωB97M-V": 22.1, "PBE0-D3(BJ)": 20.7, "r²SCAN-D4": 21.2, "LC-ωPBE-D3(BJ)": 20.2, "ωB97M-V in C-PCM": 43.8}, "energy_without_thermal_terms_by_ωB97M-V_kJ_per_mol": -29.7, "centre": "Ge2", "centre's_charge": 0.14, "centre's_neighbours": [{"atoms": "Ge2–H4", "group": "H, which leaves", "length_ang": 1.542, "bond_order": 0.96, "charge": -0.08}, {"atoms": "Ge2–Ge1", "group": "GeH₃", "length_ang": 2.436, "bond_order": 1.0, "charge": 0.27, "angle_from_the_leaving_atom": 110}, {"atoms": "Ge2–Ge3", "group": "GeH₃", "length_ang": 2.437, "bond_order": 1.0, "charge": 0.27, "angle_from_the_leaving_atom": 110}, {"atoms": "Ge2–H13", "group": "H", "length_ang": 1.547, "bond_order": 0.97, "charge": -0.07, "angle_from_the_leaving_atom": 107}]}, {"point": "saddle 1", "what": "Between the two ends of its descents, Ge2–O9 forms, Ge2–H4 breaks, H17 moves from O5 to O8, H19 moves from O6 to O5, H21 moves from O7 to O6, H23 moves from O8 to H4 and H25 moves from O9 to O7.", "unstable_mode_per_cm": "367i", "that_mode_mostly_changes": ["H4–H23", "Ge2–H4", "O8–H23"], "free_energy_at_25_C_kJ_per_mol": {"ωB97M-V": 189.9, "PBE0-D3(BJ)": 178.1, "r²SCAN-D4": 166.6, "LC-ωPBE-D3(BJ)": 189.7, "ωB97M-V in C-PCM": 205.6}, "energy_without_thermal_terms_by_ωB97M-V_kJ_per_mol": 142.2, "centre": "Ge2", "centre's_charge": 0.36, "centre's_neighbours": [{"atoms": "Ge2–H4", "group": "H, which leaves", "length_ang": 1.792, "bond_order": 0.52, "charge": -0.28}, {"atoms": "Ge2–Ge1", "group": "GeH₃", "length_ang": 2.441, "bond_order": 0.96, "charge": 0.26, "angle_from_the_leaving_atom": 92}, {"atoms": "Ge2–Ge3", "group": "GeH₃", "length_ang": 2.443, "bond_order": 0.96, "charge": 0.25, "angle_from_the_leaving_atom": 89}, {"atoms": "Ge2–O9", "group": "OH", "length_ang": 2.103, "bond_order": 0.36, "charge": -0.94, "hydrogen_bonds_accepted": 1, "angle_from_the_leaving_atom": 177}, {"atoms": "Ge2–H13", "group": "H", "length_ang": 1.548, "bond_order": 0.93, "charge": -0.1, "angle_from_the_leaving_atom": 88}], "other_changing_bonds": [{"atoms": "H4–H23", "length_ang": 1.19, "bond_order": 0.23}, {"atoms": "O5–H17", "length_ang": 1.435, "bond_order": 0.24}, {"atoms": "O8–H17", "length_ang": 1.062, "bond_order": 0.59}, {"atoms": "O8–H23", "length_ang": 1.086, "bond_order": 0.57}]}, {"point": "the products' complex", "molecules": "Ge₃H₈O + H₂ + 4 H₂O", "free_energy_at_25_C_kJ_per_mol": {"ωB97M-V": 24.3, "PBE0-D3(BJ)": 28.5, "r²SCAN-D4": 19.3, "LC-ωPBE-D3(BJ)": 25.8, "ωB97M-V in C-PCM": 40.7}, "energy_without_thermal_terms_by_ωB97M-V_kJ_per_mol": -8.4, "centre": "Ge2", "centre's_charge": 0.56, "centre's_neighbours": [{"atoms": "Ge2–H4", "group": "H₂, which leaves", "length_ang": 3.399, "bond_order": 0, "charge": -0.01}, {"atoms": "Ge2–Ge1", "group": "GeH₃", "length_ang": 2.444, "bond_order": 0.97, "charge": 0.26}, {"atoms": "Ge2–Ge3", "group": "GeH₃", "length_ang": 2.446, "bond_order": 0.96, "charge": 0.24}, {"atoms": "Ge2–O5", "group": "OH", "length_ang": 1.841, "bond_order": 0.73, "charge": -0.85, "hydrogen_bonds_accepted": 1}, {"atoms": "Ge2–H13", "group": "H", "length_ang": 1.546, "bond_order": 0.94, "charge": -0.09}]}], "barrier": {"at_25_C_kJ_per_mol": {"ωB97M-V": 189.9, "PBE0-D3(BJ)": 178.1, "r²SCAN-D4": 166.6, "LC-ωPBE-D3(BJ)": 189.7, "ωB97M-V in C-PCM": 205.6}, "range_over_the_methods_kJ_per_mol": 39.0, "that_range_as_percent_of_ωB97M-V's_barrier": 21, "by_ωB97M-V_it_runs": "from the separate reactants to saddle 1", "its_parts_by_ωB97M-V_kJ_per_mol": {"energy_in_a_vacuum": 168.9, "the_continuum": -26.7, "zero_point_energy": -6.9, "thermal_enthalpy": -3.5, "minus_T_times_entropy": 58.1}, "the_same_rise_by_the_structures'_B3LYP-D4_kJ_per_mol": 190.9}, "rates": [{"celsius": 25, "barrier_by_ωB97M-V_kJ_per_mol": 189.9, "log10_of_the_rate_per_second_in_pure_water": {"ωB97M-V": -20.5, "PBE0-D3(BJ)": -18.4, "r²SCAN-D4": -16.4, "LC-ωPBE-D3(BJ)": -20.4, "ωB97M-V in C-PCM": -23.2}}, {"celsius": 80, "barrier_by_ωB97M-V_kJ_per_mol": 200.8, "log10_of_the_rate_per_second_in_pure_water": {"ωB97M-V": -16.8, "PBE0-D3(BJ)": -15.1, "r²SCAN-D4": -13.4, "LC-ωPBE-D3(BJ)": -16.8, "ωB97M-V in C-PCM": -19.2}}, {"celsius": 160, "barrier_by_ωB97M-V_kJ_per_mol": 216.7, "log10_of_the_rate_per_second_in_pure_water": {"ωB97M-V": -13.2, "PBE0-D3(BJ)": -11.8, "r²SCAN-D4": -10.4, "LC-ωPBE-D3(BJ)": -13.2, "ωB97M-V in C-PCM": -15.1}}], "net_reaction": {"about": "That bond's reaction with the neutral reagent, between separate molecules in the continuum with no explicit water, each at 1 mol/L but for water, which is pure. Against eight measured equilibria, ωB97M-V's net reactions are 28 kJ/mol (109%) too favourable for the four in which HF replaces a borate's OH, and 6 (47%) off on average for the rest.", "smiles": "O + [GeH3][GeH2][GeH3] >> [H][H] + [OH][GeH]([GeH3])[GeH3]", "free_energy_at_25_C_kJ_per_mol": {"ωB97M-V": 6.4, "PBE0-D3(BJ)": 11.6, "r²SCAN-D4": 1.1, "LC-ωPBE-D3(BJ)": 10.6, "CCSD(T)": 9.6, "ωB97M-V in C-PCM": 5.1}, "energy_without_thermal_terms_by_ωB97M-V_kJ_per_mol": 19.8}, "starts_in_the_search": 9602, "series": ["Ge–H, with H or GeH₃ on the centre, in which what changes is the number of GeH₃ groups on the centre", "MH–H with two M′H₃ groups, in which what changes is the elements M and M′", "GeH(GeH₃)₂–H with each etchant"], "structures_ang": {"the separate cluster": ["Ge 0.078 -1.775 1.013", "Ge -0.942 0.286 0.205", "Ge 0.616 1.564 -1.163", "H 1.325 -1.458 1.865", "H -0.905 -2.591 1.881", "H 0.518 -2.656 -0.175", "H -2.202 -0.053 -0.624", "H -1.400 1.145 1.406", "H -0.028 2.865 -1.689", "H 1.074 0.728 -2.376", "H 1.867 1.945 -0.344"], "the reactants' complex": ["Ge -0.080 2.705 -0.457", "Ge -1.643 1.047 0.408", "Ge -2.933 0.023 -1.387", "H -0.886 -0.042 1.195", "O 1.919 0.188 2.149", "O 1.266 -2.465 2.094", "O 0.894 -0.880 -1.822", "O -0.311 -2.658 -0.138", "O 2.877 0.357 -0.405", "H -0.825 4.022 -0.762", "H 1.042 3.013 0.556", "H 0.569 2.214 -1.766", "H -2.609 1.734 1.402", "H -4.028 0.992 -1.883", "H -3.617 -1.278 -0.916", "H -2.024 -0.320 -2.585", "H 1.078 0.670 2.129", "H 1.656 -0.768 2.181", "H 0.742 -2.762 2.853", "H 0.667 -2.566 1.310", "H 0.244 -0.197 -2.048", "H 1.604 -0.401 -1.324", "H -1.170 -2.269 0.088", "H 0.102 -2.002 -0.758", "H 2.909 1.295 -0.646", "H 2.556 0.347 0.534"], "saddle 1": ["Ge 0.998 0.320 2.054", "Ge -1.236 0.553 1.097", "Ge -1.928 0.107 -1.203", "H -0.938 2.259 0.635", "O 2.198 0.856 -1.280", "O 1.204 -1.595 -1.614", "O -0.110 -3.004 0.275", "O 0.732 2.820 -0.807", "O -1.575 -1.425 1.728", "H 0.876 0.060 3.575", "H 1.783 -0.864 1.454", "H 1.846 1.597 1.869", "H -2.355 1.055 2.041", "H -2.119 -1.394 -1.513", "H -3.287 0.807 -1.456", "H -0.933 0.687 -2.231", "H 1.324 1.959 -0.998", "H 2.870 0.779 -0.584", "H 1.776 -0.049 -1.351", "H 0.603 -1.600 -2.374", "H 0.716 -2.084 -0.896", "H 0.521 -3.417 0.883", "H -0.066 2.554 -0.119", "H 0.303 3.074 -1.644", "H -0.692 -2.404 0.860", "H -2.510 -1.649 1.600"], "the products' complex": ["Ge -2.482 0.821 -1.779", "Ge -1.576 0.357 0.442", "Ge -0.851 -1.963 0.717", "H -0.462 -0.109 3.619", "O -0.161 1.499 0.735", "O 0.936 2.219 -1.672", "O 2.784 -1.267 -0.108", "O 2.041 0.452 1.872", "O 1.293 -0.421 -2.241", "H -2.490 2.337 -2.063", "H -1.638 0.119 -2.861", "H -3.929 0.292 -1.870", "H -2.567 0.751 1.561", "H -2.088 -2.829 1.040", "H -0.219 -2.496 -0.583", "H 0.167 -2.116 1.864", "H 0.217 1.816 -0.124", "H 2.487 -2.152 0.150", "H 1.074 1.280 -1.962", "H 0.255 2.568 -2.266", "H -0.511 0.250 4.289", "H 2.525 -0.681 0.650", "H 1.766 -0.007 2.680", "H 1.201 0.837 1.500", "H 1.819 -0.758 -1.471", "H 0.409 -0.801 -2.120"]}, "run_times": ["search by a learned potential (OrbMol-v2) plus a model of solvation (26 atoms): 985 s on 32 vCPUs (Intel Xeon).", "convergence of saddles, with the descents to their ends, by B3LYP-D4 in C-PCM water, in PySCF, 3 runs (26 atoms): 1,002 to 2,208 s each on 8 vCPUs (AMD EPYC, Intel Xeon).", "relaxation of the lowest candidates by B3LYP-D4 in C-PCM water, in PySCF, 2 runs (26 atoms): 395 to 436 s each on 8 vCPUs (AMD EPYC, Intel Xeon).", "vibrations by B3LYP-D4 in C-PCM water, in PySCF, 4 runs (12 to 26 atoms): 214 to 1,088 s each on 16 vCPUs (AMD EPYC, Intel Xeon).", "def2-TZVPD single points in PySCF, in four functionals in SMD water, and in ωB97M-V also in C-PCM and a vacuum, 10 runs (2 to 26 atoms): 5 to 1,211 s each on 4 vCPUs (AMD EPYC, Intel Xeon).", "search by a learned potential (OrbMol-v2) plus a model of solvation, 3 runs (11 to 15 atoms): 18 to 538 s each on 16 vCPUs (AMD EPYC).", "relaxation of the lowest candidates by B3LYP-D4 in C-PCM water, in PySCF, 5 runs (2 to 15 atoms): 12 to 165 s each on 4 vCPUs (AMD EPYC).", "vibrations by B3LYP-D4 in C-PCM water, in PySCF, 4 runs (2 to 15 atoms): 4 to 242 s each on 4 vCPUs (AMD EPYC).", "search by a learned potential (OrbMol-v2) plus a model of solvation, 2 runs (2 to 3 atoms): 10 to 13 s each on 4 vCPUs (AMD EPYC)."]}